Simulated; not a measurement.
{"formula": "Ti2Pt2GeSi", "space_group": "Pm", "property": "effective masses", "method": {"name": "r²SCAN without spin–orbit coupling or phonons, as the bare bands' conductivity masses, averaged over each edge's carriers at 300 K", "program": "The DFT code and BoltzTraP2 26.3.1", "known_error": "In our tests against HSE06 with spin–orbit coupling, r²SCAN's mean masses were 8% off for the electrons of 12 semiconductors and 13% off for the holes of nine, which were mostly too light."}, "notes": ["A carrier's mass is the harmonic mean over directions.", "The distance to the next band is the least at one k-point, among the states within 0.1 eV of the edge.", "Spin–orbit coupling on its heavy atoms can change the masses markedly.", "Coordinates of k are in the reciprocal axes of the conventional cell.", "The remaining notes are on the crystal's structure and ground state.", "In an intermetallic compound, boride, carbide or silicide of a transition metal, the gap in r²SCAN can be too wide as well as too narrow.", "With spin–orbit coupling a gap in r²SCAN is usually too narrow, so it needn't be nearer the real one than the gap without."], "caution": "The crystal's structure or ground state is in some doubt; see the notes after the results.", "values": {"electron_mass_mₑ": 0.66, "electron_masses_by_direction_mₑ": {"along [101]": 0.6, "along b": 0.68, "along [10−1]": 0.69}, "electron_density_of_states_mass_mₑ": 1.0, "effective_density_of_conduction_states_at_300_K_per_cm3": 2.7e+19, "conduction_bottom_at": "zone-boundary point k = (0, 0.5, 0)", "distance_to_the_next_conduction_band_eV": 0.02, "hole_mass_mₑ": 1.2, "hole_masses_by_direction_mₑ": {"along b": 1.1, "at 2° from a": 1.2, "at 2° from the normal to the ab plane": 1.3}, "hole_density_of_states_mass_mₑ": 4.3, "effective_density_of_valence_states_at_300_K_per_cm3": 2.3e+20, "valence_top_at": "Γ", "distance_to_the_next_valence_band_eV": 0.0}, "structure": {"cell": {"a": 10.231, "b": 4.175, "c": 10.234, "beta": 109.45}, "sites": [["Ti", "1a", 0, 0, 0], ["Ti", "1a", 0.2484, 0, 0.7461], ["Ti", "1a", 0.4968, 0, 0.4967], ["Ti", "1a", 0.7458, 0, 0.2471], ["Ti", "1b", 0.1223, 0.5, 0.3737], ["Ti", "1b", 0.3727, 0.5, 0.1227], ["Ti", "1b", 0.6248, 0.5, 0.8726], ["Ti", "1b", 0.8713, 0.5, 0.6212], ["Pt", "1a", 0.2509, 0, 0.4972], ["Pt", "1a", 0.4959, 0, 0.2503], ["Pt", "1a", 0.7533, 0, 0.002], ["Pt", "1a", 0.9977, 0, 0.7474], ["Pt", "1b", 0.1239, 0.5, 0.1284], ["Pt", "1b", 0.3741, 0.5, 0.8676], ["Pt", "1b", 0.6187, 0.5, 0.6184], ["Pt", "1b", 0.867, 0.5, 0.3682], ["Ge", "1a", 0.4987, 0, 0.9977], ["Ge", "1a", 0.7474, 0, 0.7476], ["Ge", "1a", 0.997, 0, 0.4964], ["Ge", "1b", 0.1239, 0.5, 0.874], ["Si", "1a", 0.2478, 0, 0.2486], ["Si", "1b", 0.3728, 0.5, 0.6213], ["Si", "1b", 0.6209, 0.5, 0.3717], ["Si", "1b", 0.8737, 0.5, 0.1236]], "relaxed_in": "r²SCAN", "starting_structure": "a calculated one from the Open Quantum Materials Database"}, "ground_state": {"method": "r²SCAN", "program": "dft", "energy_above_hull_meV_per_atom": 5, "magnetic_order": "none"}, "notes_on_the_results": {"notes": ["Two bands meet at the valence top, to within 5 meV.", "The remaining notes are on the crystal's structure and ground state.", "The ground state's band edges weren't searched for again with spin–orbit coupling, so its gap with that may be too wide."]}, "run_times": {"this_property": ["r²SCAN single point with band energies, 6 runs (24 atoms, 24 k-points): from 24 s (bands at 42 k-points) to 2.6 min (bands at 320 k-points) on 16 vCPUs (AMD EPYC), summing to 11 min.", "BoltzTraP2, band interpolation and Boltzmann transport (24 atoms, 16 bands, 803 irreducible k-points): 25 s on 4 vCPUs (AMD EPYC).", "Together these used 3.1 vCPU-hours."]}}